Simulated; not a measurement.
{"formula": "CaCu4Si3", "space_group": "P4/mmm", "property": "relaxed structure and formation energy", "method": {"name": "r²SCAN", "program": "dft", "known_error": "On alloys and other crystals with few anions or none in our tests, it missed measured formation enthalpies by 0.05 eV per atom and volumes by 1.5% on average. Its competing phases and elements may have used any of our builds. Put on one zero, their energies agreed within 0.13 meV per atom in nine of ten, but about one magnetic run in fifty ended in another state."}, "notes": ["A learned potential took the relaxation's first steps, and DFT finished it. No distortion of lower symmetry was looked for, except any that an order of spins or orbitals brings, so the crystal may be unstable against one.", "The hull is built from a list of measured and predicted phases of these elements, in the same method. Most of those were relaxed by a learned potential and then loosely by DFT, which in a few left the potential's cell as it was.", "In our tests the cohesive energies of 22 transition metals missed by 0.4 eV per atom on average, and a compound carries its elements' errors in proportion.", "The states at the Fermi level are averaged over about 0.1 eV.", "A label such as Si1 counts that element's sites, in the structure's order.", "The formation energy is relative to fcc Ca, fcc Cu and diamond Si.", "Our list of phases has no other structure of this formula, so none was compared."], "structure": {"cell": {"a": 4.014, "c": 7.514}, "sites": [["Ca", "1a", 0, 0, 0], ["Cu", "4i", 0, 0.5, 0.3257], ["Si", "1b", 0, 0, 0.5], ["Si", "2h", 0.5, 0.5, 0.156]], "relaxed_in": "r²SCAN", "before_relaxation": {"source": "a calculated one from the Alexandria database", "space_group": "P4/mmm", "cell": {"a": 4.058, "c": 7.535}, "sites": [["Ca", "1a", 0, 0, 0], ["Cu", "4i", 0, 0.5, 0.325], ["Si", "1b", 0, 0, 0.5], ["Si", "2h", 0.5, 0.5, 0.1556]]}}, "values": {"formation_energy_eV_per_atom": -0.251, "energy_above_hull_meV_per_atom": 60, "cohesive_energy_eV_per_atom": 4.21, "band_gap_eV": 0.0, "states_at_fermi_level_per_eV_per_atom": 0.33, "unenhanced_sommerfeld_coefficient_mJ_per_K2_per_mol_of_atoms": 0.78, "density_g_per_cm3": 5.19, "volume_Å3_per_atom": 15.13, "magnetic_order": "none", "dimensions_of_bonding": 3, "is_polar": false, "nearest_neighbours_Å": {"Si–Si": 2.34, "Cu–Si": 2.38, "Ca–Si": 3.07}, "neighbours": {"Ca": "8 Si at 3.07 Å and 8 Cu at 3.17 Å", "Cu": "4 Si (2 at 2.38 and 2 at 2.40 Å), 5 Cu (1 at 2.62 and 4 at 2.84 Å) and 2 Ca at 3.17 Å", "Si1": "8 Cu at 2.40 Å [cube]", "Si2": "1 Si at 2.34 Å, 4 Cu at 2.38 Å and 4 Ca at 3.07 Å"}, "lowest_mixture_of_other_formulas": [{"formula": "CaCu9Si4", "space_group": "I4/mcm", "share_of_atoms": 0.5, "formation_energy_eV_per_atom": -0.237, "structure_is_by_analogy": true}, {"formula": "CaCu2Si2", "space_group": "I4/mmm", "share_of_atoms": 0.446, "formation_energy_eV_per_atom": -0.432, "structure_is_from": "the Materials Project"}, {"formula": "Si", "share_of_atoms": 0.054}], "energy_above_that_mixture_meV_per_atom": 60}, "notes_on_the_results": {"notes": ["The relaxed crystal is itself among the listed phases, one from Alexandria.", "No lower state came from starting with parallel spins."]}, "run_times": {"relaxation_and_ground_state": ["The learned potential PET-MAD, first guess at the structure, which DFT may not use (8 atoms): 19 s on 4 vCPUs (AMD EPYC).", "r²SCAN single point, 4 runs (8 atoms): from 3 s (294 k-points, light settings) to 12 s (294 k-points, spin-polarised, light settings) on 4 vCPUs (Intel Xeon 6975P-C), summing to 28 s.", "r²SCAN single point (8 atoms, 294 k-points, spin-polarised, light settings): 3 s on one H100 GPU.", "r²SCAN relaxation (8 atoms, 300 k-points, 4 steps): 8 s on 4 vCPUs (AMD EPYC 9R45).", "r²SCAN single point with band energies (8 atoms, 384 k-points, bands at 186 k-points): 18 s on 4 vCPUs (Intel Xeon Platinum 8488C).", "Together these used 4.9 vCPU-minutes and 3 s of an H100."]}}